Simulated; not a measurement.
{"formula": "Y3Ni8Pt", "space_group": "R3m", "property": "plasma frequency and Fermi velocity", "method": {"name": "r²SCAN", "program": "The DFT code and BoltzTraP2 26.3.1", "known_error": "In our tests on 28 metals, its plasma frequencies missed the measured ones by 13% in the median and were mostly too high, most of all in the magnets Fe and FeSn, at 1.7 and 2.6 times the measured."}, "notes": ["BoltzTraP2 interpolated the bands from 396 irreducible k-points. The sums over the Fermi surface are at 300 K, without spin–orbit coupling. The plasma frequency is Drude's, unscreened. All electrons are taken to have one mean free path λ, which isn't calculated. Correlations that make electrons heavier are left out.", "These are the figures of the magnetic order that is given, and can change much with that order."], "caution": "The crystal's structure or ground state is in some doubt; see the notes after the results.", "values": {"plasma_frequency_eV": 2.25, "rms_fermi_velocity_1e5_m_per_s": 2.1, "resistivity_times_mean_free_path_1e-16_ohm_m2": 23.1, "lowest_plasma_frequency_eV": 1.87, "highest_plasma_frequency_eV": 2.42, "resistivity_times_mean_free_path_along_best_axis_1e-16_ohm_m2": 20.1, "resistivity_times_mean_free_path_along_worst_axis_1e-16_ohm_m2": 33.0, "spin_polarisation_of_current_percent": 15}, "structure": {"cell": {"a": 4.944, "c": 24.374}, "sites": [["Y", "3a", 0, 0, 0], ["Y", "3a", 0, 0, 0.1309], ["Y", "3a", 0, 0, 0.5189], ["Ni", "3a", 0, 0, 0.3198], ["Ni", "3a", 0, 0, 0.82], ["Ni", "9b", 0.1682, 0.8318, 0.4023], ["Ni", "9b", 0.1687, 0.8313, 0.9037], ["Pt", "3a", 0, 0, 0.6382]], "relaxed_in": "r²SCAN", "starting_structure": "a calculated one from the Alexandria database"}, "ground_state": {"method": "r²SCAN", "program": "dft", "energy_above_hull_meV_per_atom": 93, "magnetic_order": "ferromagnetic"}, "notes_on_the_results": {"notes": ["The plasma frequency is 2.42 eV in the ab plane and 1.87 along c, with a root mean square of 2.25.", "The resistivity times λ is 20.1 × 10⁻¹⁶ Ω m² in the ab plane and 33.0 along c, with a harmonic mean of 23.1.", "The mean plasma frequency is 1.71 eV for the majority spin and 1.47 eV for the minority spin, which add in squares. In these sums the two spins have 0.22 and 0.41 states per eV and atom, with root-mean-square velocities of 2.71 and 1.69 × 10⁵ m/s. With one relaxation time, the current's spin polarisation is 15%, in favour of the majority spin.", "The remaining notes are on the crystal's structure and ground state.", "DFT often gives a metal weak moments that the real one lacks, so this one's may not be real."]}, "run_times": {"this_property": ["r²SCAN single point with band energies, 5 runs (12 atoms, 500 k-points, spin-polarised): from 38 s (bands at 396 k-points) to 2.0 min (bands at 320 k-points) on 16 vCPUs, summing to 6.0 min.", "BoltzTraP2, band interpolation and Boltzmann transport, 3 runs (12 atoms, 18 bands): from 5 s (58 irreducible k-points) to 8 s (396 irreducible k-points) on 4 vCPUs (AMD EPYC), summing to 18 s.", "Together these used 97 vCPU-minutes."]}}